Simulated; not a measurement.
{"material": "amorphous Ti₀.₉Ba₀.₁O₁.₆₃N₀.₁₈ on 4H-SiC", "family": "amorphous insulators on GaN and silicon carbide", "design": {"channel": "4H-SiC", "host": "Ti", "guest": "Ba", "share": 0.1, "nitrogen": 0.1}, "what": "one periodic stack of amorphous Ti₀.₉Ba₀.₁O₁.₆₃N₀.₁₈ and 4H-SiC(0001), with two interfaces", "formula": "Ba4Ti32C120H24N8O68Si120", "method": "Quenched from the melt with the learned potential PET-MAD, and partly relaxed in r²SCAN with the channel's inner planes held. The barriers use this stack's line-up, HSE06 edges for the channel, and dielectric-dependent PBE0 edges for the vibrating glass. The channel is two mirrored halves, whose backs are capped with hydrogen and face each other across a gap.", "check_against_measurements": {"summary": "Barriers for holes were compared with 18 photoemission values from three groups, mostly of simple oxides on GaN. A change of insulator within one group's values was 0.63 eV off, against 1.03 eV for predicting no change, but among the metal oxides alone it was hardly better than predicting no change. Barriers for electrons failed the same check (1.6 eV off, no better than no change), and oxynitrides, the interface's own dipole and the other properties are unchecked.", "properties": {"barrier for holes": {"bar": "missed, with an error in a change of 0.63 eV, where 0.5 was allowed and predicting no change gives 1.03", "least_change_taken_as_resolved": "0.65 eV"}}, "failed": {"barrier for electrons": "an error in a change of 1.63 eV, against a bar of 0.50 and 1.60 for predicting no change"}}, "known_limit": "Against 12 measured cases on GaN and SiC, ten of this method's conduction edges were within about 0.8 eV, as often high as low. MgO's was about 3 eV too low, and that of an oxide of Al and Ti 1.5 eV too high. So a change in the barrier for electrons between insulators was no better than predicting none.", "caveats": ["By our own rule, a cell is partly crystallised if its cations' strongest Bragg peak is over half a perfect crystal's. Glassy ones have 0.15 to 0.4 of it, and some lie between.", "The hybrid's gaps of these glasses can miss those of real films by about 2 eV either way. Silica's is 9.9 eV against a measured 8.9 (Afanas'ev and Stesmans, 2000), and MgO's barriers on GaN are 2.3 eV for holes and 0.1 for electrons, against a measured 1.2 and 2.8 (Supardan and colleagues, 2019)."], "quench_ps": 13.8, "partly_crystallised": false, "strongest_bragg_peak_of_the_cations": 0.251, "barriers_ev": {"electrons": -0.755, "holes": 1.752}, "r2scan_gap_at_one_k_point_ev": 0.967, "largest_force_left_ev_angstrom": 0.05, "structure_from_learned_potential": {"lattice_angstrom": [[9.228, 5.328, 0.0], [-9.228, 5.328, 0.0], [0.0, 0.0, 45.74]], "sites_fractional": [["Si", 0.9996, 0.5043, 0.5989], ["Si", 0.165, 0.8372, 0.5984], ["Si", 0.0008, 0.0047, 0.598], ["Si", 0.1668, 0.3375, 0.5978], ["Si", 0.3322, 0.6748, 0.599], ["Si", 0.3311, 0.1698, 0.5973], ["Si", 0.4954, 0.5034, 0.5998], ["Si", 0.6666, 0.838, 0.6016], ["Si", 0.4989, 0.0077, 0.599], ["Si", 0.6652, 0.337, 0.5987], ["Si", 0.8354, 0.6708, 0.5999], ["Si", 0.8333, 0.1752, 0.5998], ["C", 0.1648, 0.6702, 0.585], ["C", 0.3318, 0.0032, 0.5845], ["C", 0.166, 0.1706, 0.5841], ["C", 0.3325, 0.5067, 0.5852], ["C", 0.502, 0.8399, 0.5862], ["C", 0.4989, 0.3378, 0.5855], ["C", 0.6663, 0.6702, 0.5874], ["C", 0.8323, 0.005, 0.5869], ["C", 0.6661, 0.171, 0.5852], ["C", 0.832, 0.5031, 0.5855], ["C", 0.9983, 0.8365, 0.5849], ["C", 0.0001, 0.3377, 0.5853], ["Si", 0.1663, 0.667, 0.544], ["Si", 0.3331, 0.0002, 0.5437], ["Si", 0.1665, 0.1671, 0.5435], ["Si", 0.3333, 0.5014, 0.5441], ["Si", 0.5007, 0.8346, 0.5446], ["Si", 0.5, 0.3343, 0.5441], ["Si", 0.6666, 0.6674, 0.545], ["Si", 0.8326, 0.0007, 0.5448], ["Si", 0.6665, 0.1672, 0.5441], ["Si", 0.8331, 0.5006, 0.5442], ["Si", 0.9995, 0.8335, 0.544], ["Si", 0.9999, 0.3341, 0.5441], ["C", 0.1667, 0.5, 0.5304], ["C", 0.3333, 0.8333, 0.5304], ["C", 0.1667, 1.0, 0.5304], ["C", 0.3333, 0.3333, 0.5304], ["C", 0.5, 0.6667, 0.5304], ["C", 0.5, 0.1667, 0.5304], ["C", 0.6667, 0.5, 0.5304], ["C", 0.8333, 0.8333, 0.5304], ["C", 0.6667, 1.0, 0.5304], ["C", 0.8333, 0.3333, 0.5304], ["C", 0.0, 0.6667, 0.5304], ["C", 0.0, 0.1667, 0.5304], ["Si", 0.1667, 0.5, 0.489], ["Si", 0.3333, 0.8333, 0.489], ["Si", 0.1667, 1.0, 0.489], ["Si", 0.3333, 0.3333, 0.489], ["Si", 0.5, 0.6667, 0.489], ["Si", 0.5, 0.1667, 0.489], ["Si", 0.6667, 0.5, 0.489], ["Si", 0.8333, 0.8333, 0.489], ["Si", 0.6667, 1.0, 0.489], ["Si", 0.8333, 0.3333, 0.489], ["Si", 0.0, 0.6667, 0.489], ["Si", 0.0, 0.1667, 0.489], ["C", 0.1667, 0.6667, 0.4753], ["C", 0.3333, 0.0, 0.4753], ["C", 0.1667, 0.1667, 0.4753], ["C", 0.3333, 0.5, 0.4753], ["C", 0.5, 0.8333, 0.4753], ["C", 0.5, 0.3333, 0.4753], ["C", 0.6667, 0.6667, 0.4753], ["C", 0.8333, 0.0, 0.4753], ["C", 0.6667, 0.1667, 0.4753], ["C", 0.8333, 0.5, 0.4753], ["C", 0.0, 0.8333, 0.4753], ["C", 0.0, 0.3333, 0.4753], ["Si", 0.1667, 0.6667, 0.434], ["Si", 0.3333, 0.0, 0.434], ["Si", 0.1667, 0.1667, 0.434], ["Si", 0.3333, 0.5, 0.434], ["Si", 0.5, 0.8333, 0.434], ["Si", 0.5, 0.3333, 0.434], ["Si", 0.6667, 0.6667, 0.434], ["Si", 0.8333, 0.0, 0.434], ["Si", 0.6667, 0.1667, 0.434], ["Si", 0.8333, 0.5, 0.434], ["Si", 0.0, 0.8333, 0.434], ["Si", 0.0, 0.3333, 0.434], ["C", 1.0, 0.5, 0.4203], ["C", 0.1667, 0.8333, 0.4203], ["C", 0.0, 0.0, 0.4203], ["C", 0.1667, 0.3333, 0.4203], ["C", 0.3333, 0.6667, 0.4203], ["C", 0.3333, 0.1667, 0.4203], ["C", 0.5, 0.5, 0.4203], ["C", 0.6667, 0.8333, 0.4203], ["C", 0.5, 1.0, 0.4203], ["C", 0.6667, 0.3333, 0.4203], ["C", 0.8333, 0.6667, 0.4203], ["C", 0.8333, 0.1667, 0.4203], ["Si", 1.0, 0.5, 0.3789], ["Si", 0.1667, 0.8333, 0.3789], ["Si", 0.0, 0.0, 0.3789], ["Si", 0.1667, 0.3333, 0.3789], ["Si", 0.3333, 0.6667, 0.3789], ["Si", 0.3333, 0.1667, 0.3789], ["Si", 0.5, 0.5, 0.3789], ["Si", 0.6667, 0.8333, 0.3789], ["Si", 0.5, 1.0, 0.3789], ["Si", 0.6667, 0.3333, 0.3789], ["Si", 0.8333, 0.6667, 0.3789], ["Si", 0.8333, 0.1667, 0.3789], ["C", 0.1667, 0.6667, 0.3652], ["C", 0.3333, 0.0, 0.3652], ["C", 0.1667, 0.1667, 0.3652], ["C", 0.3333, 0.5, 0.3652], ["C", 0.5, 0.8333, 0.3652], ["C", 0.5, 0.3333, 0.3652], ["C", 0.6667, 0.6667, 0.3652], ["C", 0.8333, 0.0, 0.3652], ["C", 0.6667, 0.1667, 0.3652], ["C", 0.8333, 0.5, 0.3652], ["C", 0.0, 0.8333, 0.3652], ["C", 0.0, 0.3333, 0.3652], ["H", 0.1667, 0.6667, 0.3418], ["H", 0.3333, 0.0, 0.3418], ["H", 0.1667, 0.1667, 0.3418], ["H", 0.3333, 0.5, 0.3418], ["H", 0.5, 0.8333, 0.3418], ["H", 0.5, 0.3333, 0.3418], ["H", 0.6667, 0.6667, 0.3418], ["H", 0.8333, 0.0, 0.3418], ["H", 0.6667, 0.1667, 0.3418], ["H", 0.8333, 0.5, 0.3418], ["H", 0.0, 0.8333, 0.3418], ["H", 0.0, 0.3333, 0.3418], ["Si", 0.0011, 0.5039, 0.9986], ["Si", 0.1636, 0.8328, 0.9995], ["Si", 0.999, 0.0012, 0.9999], ["Si", 0.1669, 0.3334, 0.9997], ["Si", 0.3328, 0.6684, 0.0008], ["Si", 0.3315, 0.1675, 0.9999], ["Si", 0.4979, 0.5009, 0.9999], ["Si", 0.6654, 0.8324, 0.0004], ["Si", 0.5004, 0.9996, 0.9998], ["Si", 0.6646, 0.3329, 0.9981], ["Si", 0.8312, 0.6666, 0.9995], ["Si", 0.8308, 0.164, 0.999], ["C", 0.1665, 0.6683, 0.0138], ["C", 0.3324, 1.0, 0.0128], ["C", 0.1651, 0.1669, 0.014], ["C", 0.3309, 0.5005, 0.0139], ["C", 0.4997, 0.8331, 0.0141], ["C", 0.4982, 0.3335, 0.0132], ["C", 0.6658, 0.6665, 0.0139], ["C", 0.832, 0.9993, 0.0138], ["C", 0.6662, 0.1666, 0.0131], ["C", 0.8331, 0.5008, 0.0128], ["C", 0.9983, 0.8337, 0.0135], ["C", 0.9985, 0.3337, 0.0121], ["Si", 0.1664, 0.6669, 0.055], ["Si", 0.3333, 0.0001, 0.0546], ["Si", 0.1664, 0.1669, 0.055], ["Si", 0.3328, 0.4999, 0.055], ["Si", 0.5001, 0.8333, 0.0552], ["Si", 0.4998, 0.3333, 0.0545], ["Si", 0.6668, 0.6666, 0.055], ["Si", 0.8331, 0.9999, 0.0549], ["Si", 0.6667, 0.1668, 0.0545], ["Si", 0.8333, 0.5001, 0.0543], ["Si", 0.9996, 0.8332, 0.0548], ["Si", 0.9995, 0.3334, 0.0543], ["C", 0.1667, 0.5, 0.0687], ["C", 0.3333, 0.8333, 0.0687], ["C", 0.1667, 1.0, 0.0687], ["C", 0.3333, 0.3333, 0.0687], ["C", 0.5, 0.6667, 0.0687], ["C", 0.5, 0.1667, 0.0687], ["C", 0.6667, 0.5, 0.0687], ["C", 0.8333, 0.8333, 0.0687], ["C", 0.6667, 1.0, 0.0687], ["C", 0.8333, 0.3333, 0.0687], ["C", 0.0, 0.6667, 0.0687], ["C", 0.0, 0.1667, 0.0687], ["Si", 0.1667, 0.5, 0.1101], ["Si", 0.3333, 0.8333, 0.1101], ["Si", 0.1667, 1.0, 0.1101], ["Si", 0.3333, 0.3333, 0.1101], ["Si", 0.5, 0.6667, 0.1101], ["Si", 0.5, 0.1667, 0.1101], ["Si", 0.6667, 0.5, 0.1101], ["Si", 0.8333, 0.8333, 0.1101], ["Si", 0.6667, 1.0, 0.1101], ["Si", 0.8333, 0.3333, 0.1101], ["Si", 0.0, 0.6667, 0.1101], ["Si", 0.0, 0.1667, 0.1101], ["C", 0.1667, 0.6667, 0.1239], ["C", 0.3333, 0.0, 0.1239], ["C", 0.1667, 0.1667, 0.1239], ["C", 0.3333, 0.5, 0.1239], ["C", 0.5, 0.8333, 0.1239], ["C", 0.5, 0.3333, 0.1239], ["C", 0.6667, 0.6667, 0.1239], ["C", 0.8333, 0.0, 0.1239], ["C", 0.6667, 0.1667, 0.1239], ["C", 0.8333, 0.5, 0.1239], ["C", 0.0, 0.8333, 0.1239], ["C", 0.0, 0.3333, 0.1239], ["Si", 0.1667, 0.6667, 0.1652], ["Si", 0.3333, 0.0, 0.1652], ["Si", 0.1667, 0.1667, 0.1652], ["Si", 0.3333, 0.5, 0.1652], ["Si", 0.5, 0.8333, 0.1652], ["Si", 0.5, 0.3333, 0.1652], ["Si", 0.6667, 0.6667, 0.1652], ["Si", 0.8333, 0.0, 0.1652], ["Si", 0.6667, 0.1667, 0.1652], ["Si", 0.8333, 0.5, 0.1652], ["Si", 0.0, 0.8333, 0.1652], ["Si", 0.0, 0.3333, 0.1652], ["C", 1.0, 0.5, 0.1788], ["C", 0.1667, 0.8333, 0.1788], ["C", 0.0, 0.0, 0.1788], ["C", 0.1667, 0.3333, 0.1788], ["C", 0.3333, 0.6667, 0.1788], ["C", 0.3333, 0.1667, 0.1788], ["C", 0.5, 0.5, 0.1788], ["C", 0.6667, 0.8333, 0.1788], ["C", 0.5, 1.0, 0.1788], ["C", 0.6667, 0.3333, 0.1788], ["C", 0.8333, 0.6667, 0.1788], ["C", 0.8333, 0.1667, 0.1788], ["Si", 1.0, 0.5, 0.2202], ["Si", 0.1667, 0.8333, 0.2202], ["Si", 0.0, 0.0, 0.2202], ["Si", 0.1667, 0.3333, 0.2202], ["Si", 0.3333, 0.6667, 0.2202], ["Si", 0.3333, 0.1667, 0.2202], ["Si", 0.5, 0.5, 0.2202], ["Si", 0.6667, 0.8333, 0.2202], ["Si", 0.5, 1.0, 0.2202], ["Si", 0.6667, 0.3333, 0.2202], ["Si", 0.8333, 0.6667, 0.2202], ["Si", 0.8333, 0.1667, 0.2202], ["C", 0.1667, 0.6667, 0.234], ["C", 0.3333, 0.0, 0.234], ["C", 0.1667, 0.1667, 0.234], ["C", 0.3333, 0.5, 0.234], ["C", 0.5, 0.8333, 0.234], ["C", 0.5, 0.3333, 0.234], ["C", 0.6667, 0.6667, 0.234], ["C", 0.8333, 0.0, 0.234], ["C", 0.6667, 0.1667, 0.234], ["C", 0.8333, 0.5, 0.234], ["C", 0.0, 0.8333, 0.234], ["C", 0.0, 0.3333, 0.234], ["H", 0.1667, 0.6667, 0.2574], ["H", 0.3333, 0.0, 0.2574], ["H", 0.1667, 0.1667, 0.2574], ["H", 0.3333, 0.5, 0.2574], ["H", 0.5, 0.8333, 0.2574], ["H", 0.5, 0.3333, 0.2574], ["H", 0.6667, 0.6667, 0.2574], ["H", 0.8333, 0.0, 0.2574], ["H", 0.6667, 0.1667, 0.2574], ["H", 0.8333, 0.5, 0.2574], ["H", 0.0, 0.8333, 0.2574], ["H", 0.0, 0.3333, 0.2574], ["O", 0.9808, 0.8387, 0.7981], ["Ti", 0.496, 0.8516, 0.9378], ["O", 0.6599, 0.96, 0.9151], ["O", 0.9314, 0.5193, 0.684], ["O", 0.7361, 0.1754, 0.8092], ["Ti", 0.7737, 0.0882, 0.7807], ["O", 0.0535, 0.6479, 0.8326], ["O", 0.1392, 0.0018, 0.9163], ["O", 0.4702, 0.4942, 0.6352], ["Ti", 0.803, 0.8352, 0.8185], ["O", 0.8292, 0.8249, 0.9202], ["O", 0.2745, 0.4927, 0.6843], ["Ti", 0.6464, 0.8484, 0.6778], ["O", 0.333, 0.7009, 0.6343], ["Ti", 0.9916, 0.8324, 0.9365], ["N", 0.7631, 0.6369, 0.825], ["N", 0.2533, 0.5175, 0.8485], ["Ba", 0.5923, 0.2588, 0.764], ["Ti", 0.1772, 0.1562, 0.9398], ["O", 0.3325, 0.1028, 0.7308], ["O", 0.7696, 0.7307, 0.7514], ["O", 0.4945, 0.8681, 0.6823], ["Ti", 0.1604, 0.031, 0.6581], ["O", 0.078, 0.8376, 0.7423], ["Ti", 0.8421, 0.3315, 0.6632], ["O", 0.3443, 0.8201, 0.9149], ["O", 0.4854, 0.0059, 0.8465], ["Ti", 0.1611, 0.6664, 0.9363], ["O", 0.6091, 0.6937, 0.7019], ["O", 0.3327, 0.0205, 0.6782], ["O", 0.6643, 0.8357, 0.9639], ["O", 0.4923, 0.6634, 0.9197], ["Ti", 0.9947, 0.4237, 0.7639], ["O", 0.6092, 0.7785, 0.8101], ["Ti", 0.9242, 0.6462, 0.8072], ["N", 0.4957, 0.5168, 0.963], ["O", 0.1811, 0.333, 0.9635], ["Ti", 0.1841, 0.5829, 0.821], ["O", 0.8881, 0.505, 0.7786], ["O", 0.4826, 0.4745, 0.8553], ["N", 0.1641, 0.8391, 0.636], ["Ti", 0.3171, 0.3833, 0.6604], ["O", 0.8341, 0.2019, 0.6351], ["Ba", 0.5021, 0.7587, 0.8668], ["O", 0.1464, 0.8195, 0.9637], ["Ti", 0.9303, 0.1548, 0.7159], ["O", 0.6699, 0.8402, 0.6375], ["Ti", 0.3411, 0.8437, 0.6587], ["O", 0.272, 0.2987, 0.8079], ["Ti", 0.6459, 0.6348, 0.9376], ["O", 0.436, 0.6358, 0.7565], ["O", 0.3187, 0.3373, 0.9167], ["N", 0.1943, 0.737, 0.6893], ["Ti", 0.3289, 0.4938, 0.9378], ["O", 0.0177, 0.5219, 0.963], ["O", 0.0383, 0.213, 0.8497], ["Ba", 0.2349, 0.9364, 0.8715], ["O", 0.6628, 0.3297, 0.9635], ["O", 0.1876, 0.5282, 0.9192], ["Ti", 0.3356, 0.2576, 0.7167], ["O", 0.02, 0.0121, 0.6337], ["O", 0.175, 0.3354, 0.6333], ["O", 0.0358, 0.7042, 0.9146], ["O", 0.827, 0.6765, 0.9632], ["O", 0.4527, 0.3181, 0.6795], ["Ti", 0.2368, 0.3304, 0.8457], ["Ti", 0.9473, 0.887, 0.7579], ["O", 0.3333, 0.6748, 0.9641], ["O", 0.8289, 0.1452, 0.963], ["O", 0.1068, 0.5251, 0.7331], ["O", 0.3259, 0.1687, 0.6334], ["O", 0.9918, 0.0408, 0.7342], ["O", 0.5615, 0.2555, 0.8795], ["O", 0.3369, 0.756, 0.8053], ["Ti", 0.1946, 0.8955, 0.7104], ["O", 0.7882, 0.0155, 0.6956], ["Ba", 0.802, 0.357, 0.9215], ["O", 0.8585, 0.6753, 0.6357], ["Ti", 0.5115, 0.199, 0.6624], ["N", 0.0011, 0.0066, 0.9618], ["O", 0.4872, 0.0208, 0.6347], ["Ti", 0.1211, 0.5258, 0.695], ["N", 0.8703, 0.2254, 0.7498], ["Ti", 0.4867, 0.7866, 0.7834], ["O", 0.5002, 0.9824, 0.9643], ["O", 0.6682, 0.2304, 0.6838], ["Ti", 0.8275, 0.0027, 0.9383], ["Ti", 0.3015, 0.4185, 0.7769], ["O", 0.6604, 0.329, 0.6348], ["O", 0.1896, 0.1883, 0.6846], ["Ti", 0.5759, 0.4728, 0.8209], ["Ti", 0.0048, 0.6916, 0.66], ["O", 0.2406, 0.3171, 0.7436], ["O", 0.5869, 0.9662, 0.7665], ["N", 0.1434, 0.4521, 0.7886], ["O", 0.8636, 0.98, 0.7876], ["O", 0.5127, 0.4829, 0.7844], ["O", 0.7771, 0.189, 0.8691], ["O", 0.2923, 0.2162, 0.8672], ["O", 0.3114, 0.1601, 0.964], ["O", 0.9918, 0.5076, 0.6348], ["Ti", 0.6253, 0.1811, 0.8462], ["Ti", 0.5833, 0.6099, 0.7373], ["O", 0.5203, 0.4195, 0.7299], ["O", 0.0465, 0.8714, 0.6843], ["O", 0.9585, 0.1297, 0.9104], ["O", 0.6249, 0.5034, 0.9099], ["Ti", 0.8894, 0.1069, 0.8722], ["Ti", 0.4686, 0.3542, 0.8871], ["O", 0.5911, 0.3126, 0.8203], ["O", 0.8152, 0.9237, 0.8528], ["O", 0.9785, 0.3118, 0.6883]]}, "structure_after_r2scan": {"lattice_angstrom": [[9.228, 5.328, 0.0], [-9.228, 5.328, 0.0], [0.0, 0.0, 45.74]], "sites_fractional": [["Si", 0.9998, 0.5008, 0.599], ["Si", 0.1661, 0.8345, 0.5987], ["Si", 0.0013, 0.0015, 0.5984], ["Si", 0.167, 0.3342, 0.5983], ["Si", 0.333, 0.6714, 0.599], ["Si", 0.3307, 0.1667, 0.5976], ["Si", 0.4957, 0.4999, 0.5999], ["Si", 0.6678, 0.835, 0.6013], ["Si", 0.5001, 0.0051, 0.5988], ["Si", 0.6645, 0.3339, 0.5986], ["Si", 0.836, 0.6675, 0.6001], ["Si", 0.8339, 0.1724, 0.5998], ["C", 0.1654, 0.6675, 0.5852], ["C", 0.3327, 0.0011, 0.5848], ["C", 0.1658, 0.1678, 0.5844], ["C", 0.3327, 0.5037, 0.5855], ["C", 0.5026, 0.8373, 0.5864], ["C", 0.4984, 0.3348, 0.5856], ["C", 0.6668, 0.667, 0.5876], ["C", 0.8333, 0.0027, 0.5871], ["C", 0.6669, 0.1688, 0.5852], ["C", 0.8322, 0.5002, 0.5857], ["C", 0.9989, 0.8339, 0.5851], ["C", 0.0008, 0.3352, 0.5855], ["Si", 0.1663, 0.6665, 0.5441], ["Si", 0.333, 0.9999, 0.5438], ["Si", 0.1664, 0.1666, 0.5436], ["Si", 0.3332, 0.5008, 0.5442], ["Si", 0.5008, 0.8341, 0.5446], ["Si", 0.4997, 0.3336, 0.5441], ["Si", 0.6667, 0.6666, 0.545], ["Si", 0.833, 0.0004, 0.5448], ["Si", 0.6667, 0.1668, 0.5441], ["Si", 0.833, 0.5, 0.5443], ["Si", 0.9997, 0.8331, 0.5441], ["Si", 0.0001, 0.3337, 0.5442], ["C", 0.1667, 0.5, 0.5304], ["C", 0.3333, 0.8333, 0.5304], ["C", 0.1667, 1.0, 0.5304], ["C", 0.3333, 0.3333, 0.5304], ["C", 0.5, 0.6667, 0.5304], ["C", 0.5, 0.1667, 0.5304], ["C", 0.6667, 0.5, 0.5304], ["C", 0.8333, 0.8333, 0.5304], ["C", 0.6667, 1.0, 0.5304], ["C", 0.8333, 0.3333, 0.5304], ["C", 0.0, 0.6667, 0.5304], ["C", 0.0, 0.1667, 0.5304], ["Si", 0.1667, 0.5, 0.489], ["Si", 0.3333, 0.8333, 0.489], ["Si", 0.1667, 1.0, 0.489], ["Si", 0.3333, 0.3333, 0.489], ["Si", 0.5, 0.6667, 0.489], ["Si", 0.5, 0.1667, 0.489], ["Si", 0.6667, 0.5, 0.489], ["Si", 0.8333, 0.8333, 0.489], ["Si", 0.6667, 1.0, 0.489], ["Si", 0.8333, 0.3333, 0.489], ["Si", 0.0, 0.6667, 0.489], ["Si", 0.0, 0.1667, 0.489], ["C", 0.1667, 0.6667, 0.4753], ["C", 0.3333, 0.0, 0.4753], ["C", 0.1667, 0.1667, 0.4753], ["C", 0.3333, 0.5, 0.4753], ["C", 0.5, 0.8333, 0.4753], ["C", 0.5, 0.3333, 0.4753], ["C", 0.6667, 0.6667, 0.4753], ["C", 0.8333, 0.0, 0.4753], ["C", 0.6667, 0.1667, 0.4753], ["C", 0.8333, 0.5, 0.4753], ["C", 0.0, 0.8333, 0.4753], ["C", 0.0, 0.3333, 0.4753], ["Si", 0.1667, 0.6667, 0.434], ["Si", 0.3333, 0.0, 0.434], ["Si", 0.1667, 0.1667, 0.434], ["Si", 0.3333, 0.5, 0.434], ["Si", 0.5, 0.8333, 0.434], ["Si", 0.5, 0.3333, 0.434], ["Si", 0.6667, 0.6667, 0.434], ["Si", 0.8333, 0.0, 0.434], ["Si", 0.6667, 0.1667, 0.434], ["Si", 0.8333, 0.5, 0.434], ["Si", 0.0, 0.8333, 0.434], ["Si", 0.0, 0.3333, 0.434], ["C", 1.0, 0.5, 0.4203], ["C", 0.1667, 0.8333, 0.4203], ["C", 0.0, 0.0, 0.4203], ["C", 0.1667, 0.3333, 0.4203], ["C", 0.3333, 0.6667, 0.4203], ["C", 0.3333, 0.1667, 0.4203], ["C", 0.5, 0.5, 0.4203], ["C", 0.6667, 0.8333, 0.4203], ["C", 0.5, 1.0, 0.4203], ["C", 0.6667, 0.3333, 0.4203], ["C", 0.8333, 0.6667, 0.4203], ["C", 0.8333, 0.1667, 0.4203], ["Si", 1.0, 0.5, 0.3789], ["Si", 0.1667, 0.8333, 0.3789], ["Si", 0.0, 0.0, 0.3789], ["Si", 0.1667, 0.3333, 0.3789], ["Si", 0.3333, 0.6667, 0.3789], ["Si", 0.3333, 0.1667, 0.3789], ["Si", 0.5, 0.5, 0.3789], ["Si", 0.6667, 0.8333, 0.3789], ["Si", 0.5, 1.0, 0.3789], ["Si", 0.6667, 0.3333, 0.3789], ["Si", 0.8333, 0.6667, 0.3789], ["Si", 0.8333, 0.1667, 0.3789], ["C", 0.1667, 0.6667, 0.3652], ["C", 0.3333, 0.0, 0.3652], ["C", 0.1667, 0.1667, 0.3652], ["C", 0.3333, 0.5, 0.3652], ["C", 0.5, 0.8333, 0.3652], ["C", 0.5, 0.3333, 0.3652], ["C", 0.6667, 0.6667, 0.3652], ["C", 0.8333, 0.0, 0.3652], ["C", 0.6667, 0.1667, 0.3652], ["C", 0.8333, 0.5, 0.3652], ["C", 0.0, 0.8333, 0.3652], ["C", 0.0, 0.3333, 0.3652], ["H", 0.1667, 0.6667, 0.3418], ["H", 0.3333, 0.0, 0.3418], ["H", 0.1667, 0.1667, 0.3418], ["H", 0.3333, 0.5, 0.3418], ["H", 0.5, 0.8333, 0.3418], ["H", 0.5, 0.3333, 0.3418], ["H", 0.6667, 0.6667, 0.3418], ["H", 0.8333, 0.0, 0.3418], ["H", 0.6667, 0.1667, 0.3418], ["H", 0.8333, 0.5, 0.3418], ["H", 0.0, 0.8333, 0.3418], ["H", 0.0, 0.3333, 0.3418], ["Si", 0.0021, 0.5012, 0.9991], ["Si", 0.1643, 0.83, 0.9999], ["Si", 0.0007, 0.9987, 0.0002], ["Si", 0.1682, 0.3311, 0.9997], ["Si", 0.3338, 0.6661, 0.001], ["Si", 0.3327, 0.1648, 0.0001], ["Si", 0.499, 0.4983, 0.0003], ["Si", 0.6666, 0.8303, 0.0011], ["Si", 0.5014, 0.9971, 0.9999], ["Si", 0.6673, 0.3308, 0.998], ["Si", 0.8324, 0.6643, 0.0002], ["Si", 0.8322, 0.1613, 0.9993], ["C", 0.1676, 0.6661, 0.014], ["C", 0.3334, 0.9978, 0.0127], ["C", 0.1666, 0.1653, 0.014], ["C", 0.3318, 0.4985, 0.0139], ["C", 0.5006, 0.8311, 0.0143], ["C", 0.4999, 0.331, 0.013], ["C", 0.6668, 0.6645, 0.0142], ["C", 0.8335, 0.9974, 0.0139], ["C", 0.6673, 0.1643, 0.013], ["C", 0.8342, 0.4988, 0.013], ["C", 0.9994, 0.8316, 0.0137], ["C", 0.9997, 0.3314, 0.0121], ["Si", 0.1666, 0.6665, 0.055], ["Si", 0.3334, 0.9996, 0.0546], ["Si", 0.1666, 0.1665, 0.0551], ["Si", 0.3328, 0.4995, 0.0551], ["Si", 0.5002, 0.8329, 0.0553], ["Si", 0.5, 0.3328, 0.0545], ["Si", 0.6667, 0.6662, 0.0552], ["Si", 0.8333, 0.9995, 0.0551], ["Si", 0.6668, 0.1663, 0.0545], ["Si", 0.8334, 0.4997, 0.0544], ["Si", 0.9997, 0.8329, 0.055], ["Si", 0.9997, 0.3329, 0.0543], ["C", 0.1667, 0.5, 0.0687], ["C", 0.3333, 0.8333, 0.0687], ["C", 0.1667, 1.0, 0.0687], ["C", 0.3333, 0.3333, 0.0687], ["C", 0.5, 0.6667, 0.0687], ["C", 0.5, 0.1667, 0.0687], ["C", 0.6667, 0.5, 0.0687], ["C", 0.8333, 0.8333, 0.0687], ["C", 0.6667, 1.0, 0.0687], ["C", 0.8333, 0.3333, 0.0687], ["C", 0.0, 0.6667, 0.0687], ["C", 0.0, 0.1667, 0.0687], ["Si", 0.1667, 0.5, 0.1101], ["Si", 0.3333, 0.8333, 0.1101], ["Si", 0.1667, 1.0, 0.1101], ["Si", 0.3333, 0.3333, 0.1101], ["Si", 0.5, 0.6667, 0.1101], ["Si", 0.5, 0.1667, 0.1101], ["Si", 0.6667, 0.5, 0.1101], ["Si", 0.8333, 0.8333, 0.1101], ["Si", 0.6667, 1.0, 0.1101], ["Si", 0.8333, 0.3333, 0.1101], ["Si", 0.0, 0.6667, 0.1101], ["Si", 0.0, 0.1667, 0.1101], ["C", 0.1667, 0.6667, 0.1239], ["C", 0.3333, 0.0, 0.1239], ["C", 0.1667, 0.1667, 0.1239], ["C", 0.3333, 0.5, 0.1239], ["C", 0.5, 0.8333, 0.1239], ["C", 0.5, 0.3333, 0.1239], ["C", 0.6667, 0.6667, 0.1239], ["C", 0.8333, 0.0, 0.1239], ["C", 0.6667, 0.1667, 0.1239], ["C", 0.8333, 0.5, 0.1239], ["C", 0.0, 0.8333, 0.1239], ["C", 0.0, 0.3333, 0.1239], ["Si", 0.1667, 0.6667, 0.1652], ["Si", 0.3333, 0.0, 0.1652], ["Si", 0.1667, 0.1667, 0.1652], ["Si", 0.3333, 0.5, 0.1652], ["Si", 0.5, 0.8333, 0.1652], ["Si", 0.5, 0.3333, 0.1652], ["Si", 0.6667, 0.6667, 0.1652], ["Si", 0.8333, 0.0, 0.1652], ["Si", 0.6667, 0.1667, 0.1652], ["Si", 0.8333, 0.5, 0.1652], ["Si", 0.0, 0.8333, 0.1652], ["Si", 0.0, 0.3333, 0.1652], ["C", 1.0, 0.5, 0.1788], ["C", 0.1667, 0.8333, 0.1788], ["C", 0.0, 0.0, 0.1788], ["C", 0.1667, 0.3333, 0.1788], ["C", 0.3333, 0.6667, 0.1788], ["C", 0.3333, 0.1667, 0.1788], ["C", 0.5, 0.5, 0.1788], ["C", 0.6667, 0.8333, 0.1788], ["C", 0.5, 1.0, 0.1788], ["C", 0.6667, 0.3333, 0.1788], ["C", 0.8333, 0.6667, 0.1788], ["C", 0.8333, 0.1667, 0.1788], ["Si", 1.0, 0.5, 0.2202], ["Si", 0.1667, 0.8333, 0.2202], ["Si", 0.0, 0.0, 0.2202], ["Si", 0.1667, 0.3333, 0.2202], ["Si", 0.3333, 0.6667, 0.2202], ["Si", 0.3333, 0.1667, 0.2202], ["Si", 0.5, 0.5, 0.2202], ["Si", 0.6667, 0.8333, 0.2202], ["Si", 0.5, 1.0, 0.2202], ["Si", 0.6667, 0.3333, 0.2202], ["Si", 0.8333, 0.6667, 0.2202], ["Si", 0.8333, 0.1667, 0.2202], ["C", 0.1667, 0.6667, 0.234], ["C", 0.3333, 0.0, 0.234], ["C", 0.1667, 0.1667, 0.234], ["C", 0.3333, 0.5, 0.234], ["C", 0.5, 0.8333, 0.234], ["C", 0.5, 0.3333, 0.234], ["C", 0.6667, 0.6667, 0.234], ["C", 0.8333, 0.0, 0.234], ["C", 0.6667, 0.1667, 0.234], ["C", 0.8333, 0.5, 0.234], ["C", 0.0, 0.8333, 0.234], ["C", 0.0, 0.3333, 0.234], ["H", 0.1667, 0.6667, 0.2574], ["H", 0.3333, 0.0, 0.2574], ["H", 0.1667, 0.1667, 0.2574], ["H", 0.3333, 0.5, 0.2574], ["H", 0.5, 0.8333, 0.2574], ["H", 0.5, 0.3333, 0.2574], ["H", 0.6667, 0.6667, 0.2574], ["H", 0.8333, 0.0, 0.2574], ["H", 0.6667, 0.1667, 0.2574], ["H", 0.8333, 0.5, 0.2574], ["H", 0.0, 0.8333, 0.2574], ["H", 0.0, 0.3333, 0.2574], ["O", 0.0017, 0.8079, 0.7984], ["Ti", 0.4992, 0.8456, 0.9385], ["O", 0.6638, 0.9556, 0.9158], ["O", 0.9437, 0.5165, 0.685], ["O", 0.7673, 0.1507, 0.8075], ["Ti", 0.8071, 0.0675, 0.7791], ["O", 0.081, 0.6246, 0.8333], ["O", 0.1422, 0.9934, 0.9164], ["O", 0.4713, 0.4862, 0.6355], ["Ti", 0.8287, 0.8095, 0.8195], ["O", 0.8306, 0.8192, 0.9206], ["O", 0.2852, 0.4788, 0.6854], ["Ti", 0.662, 0.8454, 0.6772], ["O", 0.3354, 0.6941, 0.6347], ["Ti", 0.9962, 0.8275, 0.9369], ["N", 0.7903, 0.6096, 0.8265], ["N", 0.2851, 0.4989, 0.8488], ["Ba", 0.6176, 0.2417, 0.7617], ["Ti", 0.1797, 0.1506, 0.9394], ["O", 0.3452, 0.0861, 0.731], ["O", 0.7851, 0.7009, 0.7512], ["O", 0.514, 0.8711, 0.6821], ["Ti", 0.1602, 0.0096, 0.6575], ["O", 0.0992, 0.8156, 0.7436], ["Ti", 0.8548, 0.3255, 0.6643], ["O", 0.3461, 0.8124, 0.9154], ["O", 0.5093, 0.9916, 0.8488], ["Ti", 0.1637, 0.6592, 0.9369], ["O", 0.6252, 0.6878, 0.7007], ["O", 0.338, 0.0095, 0.6781], ["O", 0.667, 0.8307, 0.9644], ["O", 0.4975, 0.6582, 0.9202], ["Ti", 0.0238, 0.402, 0.7638], ["O", 0.6357, 0.7511, 0.8114], ["Ti", 0.9497, 0.619, 0.8077], ["N", 0.4978, 0.5117, 0.9633], ["O", 0.1846, 0.3288, 0.9634], ["Ti", 0.2143, 0.5637, 0.8216], ["O", 0.9136, 0.4776, 0.7792], ["O", 0.5057, 0.4523, 0.8553], ["N", 0.1684, 0.8364, 0.6366], ["Ti", 0.3201, 0.3693, 0.6599], ["O", 0.8356, 0.1964, 0.6353], ["Ba", 0.5338, 0.7542, 0.8673], ["O", 0.1461, 0.8141, 0.964], ["Ti", 0.9744, 0.1386, 0.7127], ["O", 0.6748, 0.8345, 0.6372], ["Ti", 0.3518, 0.8385, 0.6591], ["O", 0.2927, 0.2688, 0.8089], ["Ti", 0.649, 0.6278, 0.9388], ["O", 0.4621, 0.6127, 0.7575], ["O", 0.324, 0.3312, 0.9161], ["N", 0.2128, 0.7293, 0.69], ["Ti", 0.3304, 0.4844, 0.9369], ["O", 0.0203, 0.517, 0.9634], ["O", 0.0688, 0.1964, 0.8508], ["Ba", 0.247, 0.9154, 0.8744], ["O", 0.6722, 0.3291, 0.9633], ["O", 0.187, 0.5181, 0.9196], ["Ti", 0.3427, 0.2385, 0.717], ["O", 0.0213, 0.0023, 0.6343], ["O", 0.1748, 0.3282, 0.634], ["O", 0.0407, 0.6988, 0.9149], ["O", 0.828, 0.6737, 0.9638], ["O", 0.4491, 0.3017, 0.6795], ["Ti", 0.2674, 0.3107, 0.8466], ["Ti", 0.963, 0.8581, 0.7584], ["O", 0.3358, 0.6714, 0.9644], ["O", 0.8328, 0.1401, 0.9632], ["O", 0.1301, 0.5152, 0.7334], ["O", 0.3226, 0.1612, 0.634], ["O", 0.001, 0.008, 0.7344], ["O", 0.6005, 0.2555, 0.879], ["O", 0.3703, 0.7375, 0.8065], ["Ti", 0.204, 0.8806, 0.7103], ["O", 0.8207, 0.0082, 0.6935], ["Ba", 0.8184, 0.3347, 0.9233], ["O", 0.8603, 0.6683, 0.6361], ["Ti", 0.5198, 0.1906, 0.6618], ["N", 0.0037, 0.0009, 0.962], ["O", 0.4922, 0.0179, 0.6349], ["Ti", 0.1356, 0.5175, 0.6953], ["N", 0.9106, 0.2078, 0.7484], ["Ti", 0.5173, 0.7642, 0.7841], ["O", 0.5022, 0.9777, 0.9643], ["O", 0.6751, 0.2249, 0.684], ["Ti", 0.8307, 0.9936, 0.939], ["Ti", 0.3257, 0.3926, 0.7785], ["O", 0.656, 0.3237, 0.6347], ["O", 0.1777, 0.1686, 0.688], ["Ti", 0.6019, 0.4464, 0.8218], ["Ti", 0.0044, 0.6789, 0.6594], ["O", 0.2508, 0.2914, 0.7454], ["O", 0.6191, 0.939, 0.7659], ["N", 0.174, 0.4352, 0.7891], ["O", 0.8906, 0.9536, 0.7886], ["O", 0.5338, 0.4558, 0.7863], ["O", 0.8034, 0.1704, 0.8677], ["O", 0.3196, 0.197, 0.8693], ["O", 0.313, 0.1559, 0.964], ["O", 0.9946, 0.5033, 0.6351], ["Ti", 0.6503, 0.1654, 0.8466], ["Ti", 0.6027, 0.5948, 0.7349], ["O", 0.5314, 0.402, 0.7299], ["O", 0.05, 0.8529, 0.685], ["O", 0.9692, 0.1217, 0.9111], ["O", 0.6305, 0.4932, 0.9112], ["Ti", 0.9163, 0.0903, 0.8722], ["Ti", 0.4941, 0.3409, 0.8883], ["O", 0.6183, 0.2864, 0.8185], ["O", 0.8441, 0.9033, 0.8536], ["O", 0.9887, 0.307, 0.6877]]}, "definitions": "The barrier for holes is the channel's valence edge less the insulator's, and that for electrons is the insulator's conduction edge less the channel's. By our own rule, the glass's valence edge passes over one filled level for every 20 anions, which in oxides usually puts it 0.2 to 0.7 eV under the highest, and with nitrogen can put it further. Its conduction edge passes over up to as many empty levels that are spread over fewer than ten atoms.", "run_times": ["r²SCAN and HSE06 on the channel's crystal (8 atoms): 8 s on 16 vCPUs (Intel Xeon).", "melt, quench and vibrations of the glass with PET-MAD, 6 runs (104 atoms): 1,143 to 1,700 s each on 4 vCPUs (Intel Xeon).", "r²SCAN relaxation of the glass in the DFT code, 6 runs (104 atoms): 230 to 716 s each on 16 vCPUs (AMD EPYC, Intel Xeon).", "levels of the glass in the DFT code, once with HSE06 and twice with dielectric-dependent PBE0, 6 runs (104 atoms): 308 to 1,973 s each on 16 vCPUs (AMD EPYC, Intel Xeon).", "melt and quench of the insulator on the channel with PET-MAD, 10 runs (280 atoms): 973 to 1,430 s each on 16 vCPUs (AMD EPYC, Intel Xeon).", "r²SCAN relaxation of the stack in the DFT code, 10 runs (376 atoms): 237 to 542 s each on 16 vCPUs (AMD EPYC, Intel Xeon)."]}